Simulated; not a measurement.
{"formula": "NaSnP", "space_group": "P6_3mc", "property": "band gap under pressure", "method": {"name": "r²SCAN+rVV10, from cells of slightly less and more volume with the shape and atoms relaxed, at 0 K", "program": "dft", "known_error": "In our tests of r²SCAN on nine mostly stiff crystals without moments, the gap's dE/d ln V was on average 1.0 eV from the measured one and its dE/dP 7 meV per GPa, though a soft crystal's error per GPa can be many times that."}, "notes": ["Its molecules, chains or layers are only weakly bound to one another, so the modulus, and any slope per GPa, is rough.", "The slopes leave out spin–orbit coupling, which can change them."], "caution": "The crystal's structure or ground state is in some doubt; see the notes after the results.", "values": {"gap_slope_with_pressure_meV_per_GPa": -29.6, "gap_slope_with_log_volume_eV": 1.0, "least_direct_gap_slope_with_log_volume_eV": -3.72, "hydrostatic_bulk_modulus_GPa": 33.9}, "structure": {"cell": {"a": 3.887, "c": 11.529}, "sites": [["Na", "2b", "1/3", "2/3", 0], ["Sn", "2a", 0, 0, 0.2215], ["P", "2b", "1/3", "2/3", 0.3353]], "relaxed_in": "r²SCAN+rVV10", "starting_structure": "a calculated one from the Materials Project"}, "ground_state": {"method": "r²SCAN+rVV10", "program": "dft", "energy_above_hull_meV_per_atom": 0, "band_gap_eV": 0.84, "band_gap_with_spin_orbit_eV": 0.81, "magnetic_order": "none"}, "notes_on_the_results": {"notes": ["With 2% less and more volume (steps of 0.02 in ln V), and the shape and atoms relaxed, the pressure changes by +0.71 and −0.65 GPa, which is a bulk modulus of 33.9 GPa. Each 1% of volume changes a by 0.22% and c by 0.56%.", "The r²SCAN+rVV10 gap changes by −21 meV when squeezed and by +19 meV when stretched, so dE/d ln V is 1.00 eV and dE/dP is −29.6 meV per GPa.", "The least direct gap changes by +74 meV when squeezed and by −75 meV when stretched, so its dE/d ln V is −3.72 eV and its dE/dP is 109.7 meV per GPa.", "The remaining notes are on the crystal's structure and ground state.", "At its size, the gap in r²SCAN+rVV10 is typically 20 to 40% too narrow, by our tests, and can be under half the real one."]}, "run_times": {"this_property": ["r²SCAN+rVV10 relaxation in a fixed cell, 4 runs (6 atoms, 400 k-points): from 4 s (1 step) to 12 s (5 steps) on 16 vCPUs (AMD EPYC), summing to 34 s.", "r²SCAN+rVV10 relaxation in a fixed cell (6 atoms, 400 k-points, 3 steps): 38 s on 4 vCPUs (AMD EPYC).", "r²SCAN+rVV10 single point with band energies, 3 runs (6 atoms, 192 k-points, bands at 41 k-points): 18 to 19 s each on 4 vCPUs (AMD EPYC), summing to 56 s.", "Together these used 15 vCPU-minutes."]}}